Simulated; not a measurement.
{"formula": "Ir3Zn2Si", "space_group": "Cmmm", "property": "plasma frequency and Fermi velocity", "method": {"name": "r²SCAN", "program": "The DFT code and BoltzTraP2 26.3.1", "known_error": "In our tests on 28 metals, its plasma frequencies missed the measured ones by 13% in the median and were mostly too high, most of all in the magnets Fe and FeSn, at 1.7 and 2.6 times the measured."}, "notes": ["BoltzTraP2 interpolated the bands from 228 irreducible k-points. The sums over the Fermi surface are at 300 K, without spin–orbit coupling. The plasma frequency is Drude's, unscreened. All electrons are taken to have one mean free path λ, which isn't calculated. Correlations that make electrons heavier are left out."], "structure": {"cell": {"a": 4.189, "b": 12.574, "c": 6.031}, "sites": [["Ir", "4k", 0, 0, 0.2582], ["Ir", "8n", 0, 0.3286, 0.2663], ["Zn", "2b", 0.5, 0, 0], ["Zn", "2c", 0.5, 0, 0.5], ["Zn", "4i", 0, 0.1664, 0], ["Si", "4j", 0, 0.1611, 0.5]], "relaxed_in": "r²SCAN", "starting_structure": "a calculated one from the Alexandria database"}, "values": {"plasma_frequency_eV": 5.93, "rms_fermi_velocity_1e5_m_per_s": 10.3, "resistivity_times_mean_free_path_1e-16_ohm_m2": 14.9, "lowest_plasma_frequency_eV": 5.51, "highest_plasma_frequency_eV": 6.2, "resistivity_times_mean_free_path_along_best_axis_1e-16_ohm_m2": 13.6, "resistivity_times_mean_free_path_along_worst_axis_1e-16_ohm_m2": 17.7}, "ground_state": {"method": "r²SCAN", "program": "dft", "energy_above_hull_meV_per_atom": 0, "magnetic_order": "none"}, "notes_on_the_results": {"notes": ["The plasma frequency is 6.20 eV along c, 6.07 along a and 5.51 along b, with a root mean square of 5.93. On their own k-mesh, these sums have 0.17 states per eV and atom at the Fermi level.", "The resistivity times λ is 13.6 × 10⁻¹⁶ Ω m² along c, 14.0 along a and 17.7 along b, with a harmonic mean of 14.9."]}, "run_times": {"this_property": ["r²SCAN single point with band energies, 3 runs (12 atoms, 320 k-points): from 9 s (bands at 99 k-points) to 19 s (bands at 320 k-points) on 16 vCPUs (AMD EPYC), summing to 43 s.", "BoltzTraP2, band interpolation and Boltzmann transport, 2 runs (12 atoms, 4 bands): 9 s (228 irreducible k-points) and 10 s (99 irreducible k-points) on 4 vCPUs (AMD EPYC).", "Together these used 13 vCPU-minutes."]}}